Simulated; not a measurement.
{"formula": "TbWB4", "space_group": "Pbam", "property": "orbital make-up of the electronic states", "method": {"name": "r²SCAN, with Löwdin's projections of the states", "program": "our DFT code", "known_error": "In our tests on 61 crystals, our DFT code and VASP agreed within 0.05 eV on a centre and 1 point on a share nine times in ten, but another choice of orbitals often changes a share by 10 to 60% of itself, and typically moves a centre by 0.1 eV, or by 0.3 for an early metal's d and 0.7 for a metal's p."}, "notes": ["Our DFT code projects the states on free atoms' orbitals, made orthogonal by Löwdin's method, and our own script averages over energy, so counts and shares are approximate.", "A shell's centre is the mean energy of the middle 80% of its filled states, over all its element's atoms, and its marks are the means around their 10% and 90% points. Its count includes its share of the bonds, so a formally empty shell has one too.", "Energies are from the valence-band top, and states are counted down to −17 eV. A shell may have gaps between its marks, so its centre is a mean and needn't be a level. Weight in a distant band can pull a mark far out, and the centre too.", "The shares of the highest filled and the lowest empty state are means over any states that are degenerate with them. Those within 0.3 eV can differ, since a flatter band nearby can outweigh that state.", "The rest of the states lies in shells that aren't named, such as most elements' outer s, or in no orbital, as between the atoms. Most metals' empty p shells aren't projected on, so their neighbours' counts and shares take in part of that weight.", "The d shell of Tb is wide enough to take in part of the neighbours' states, so its weight in the filled states can be too high.", "These states are calculated without spin–orbit coupling, which would split W 5d.", "The remaining notes are on the crystal's structure and ground state.", "Tb is calculated as trivalent, with its 4f electrons held in the core, so their moment and levels are left out. Its PAW file is pslibrary's, regenerated with an added f projector that was set by agreement with VASP.", "In an intermetallic compound, boride, carbide or silicide of a transition metal, the gap in r²SCAN can be too wide as well as too narrow.", "The ground state's values with spin–orbit coupling are our DFT code's without it, plus the changes that VASP finds in r²SCAN, since our DFT code can't add it with our PAW files that hold 4f electrons in the core."], "structure": {"cell": {"a": 6.034, "b": 11.665, "c": 3.627}, "sites": [["Tb", "4g", 0.127, 0.1495, 0], ["W", "4g", 0.1296, 0.4161, 0], ["B", "4h", 0.0242, 0.6928, 0.5], ["B", "4h", 0.1135, 0.5471, 0.5], ["B", "4h", 0.1344, 0.968, 0.5], ["B", "4h", 0.2144, 0.814, 0.5]], "relaxed_in": "r²SCAN", "starting_structure": "a calculated one from the Materials Project"}, "values": {"filled_shells": {"Tb 5d": {"electrons_per_atom": 2.1, "centre_eV": -3.77, "lower_mark_eV": -9.4, "upper_mark_eV": -1.0}, "W 5d": {"electrons_per_atom": 4.7, "centre_eV": -3.29, "lower_mark_eV": -8.1, "upper_mark_eV": -0.6}, "B 2p": {"electrons_per_atom": 2.5, "centre_eV": -4.41, "lower_mark_eV": -9.2, "upper_mark_eV": -1.7}}, "shares_within_0.3_eV_of_the_valence_band_top_percent": {"W 5d": 67, "B 2p": 22, "Tb 5d": 6, "the rest": 6}, "shares_within_0.3_eV_of_the_conduction_band_bottom_percent": {"W 5d": 35, "Tb 5d": 31, "B 2p": 28, "the rest": 6}, "shares_of_the_highest_filled_state_percent": {"W 5d": 61, "B 2p": 27, "Tb 5d": 5, "the rest": 8}, "shares_of_the_lowest_empty_state_percent": {"W 5d": 35, "Tb 5d": 35, "B 2p": 26, "the rest": 5}}, "ground_state": {"method": "r²SCAN", "program": "our DFT code", "energy_above_hull_meV_per_atom": 0, "magnetic_order_without_4f_moments": "none"}, "run_times": {"this_property": ["Our DFT code, r²SCAN single point with density of states (24 atoms, 120 k-points, 675-point k-mesh for the density of states): 26 s on 16 vCPUs (AMD EPYC)."]}}